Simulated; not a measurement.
{"film": "Mo3Si", "face": "Mo₃Si(110)", "precursor": "MoF5", "co_reactants": ["SiH4"], "about": "A calculated cycle of thermal atomic layer deposition (ALD), in growth on one face of the film itself, so it says nothing of nucleation on another material. Its values are calculated, and use a measurement only where they say so. The precursor and the process may never have been tried, and volatility wasn't calculated. * marks an adsorbed species, (g) a gas and (s) a solid. Formulas show which atoms are joined, and no multiple bonds.", "caveat": "In rev-vdW-DF2's tests of this slab with Cl, CO and an adatom, a finer k-mesh than the energies' moved an energy of adsorption by up to 0.008 eV (0.5%), a wider cell (where the site was the same) by 0.005 eV (0.3%), and more held layers by 0.05 eV (3.1%), where the percentages are of those energies' mean size.", "series": ["Thermal ALD on Mo₃Si(110) with SiH4, in which the metal's precursor changes", "Thermal ALD on Mo₃Si(110) from MoF5, in which the co-reactant changes", "Thermal ALD from MoF5 and SiH4, in which the film or its face changes"], "conditions": "MoF5 at 10 Pa for 2 s, then SiH4 at 100 Pa for 10 s, each followed by 5 s in vacuum. Single MoF5 units are in equilibrium with larger molecules, which are taken to land as such units with no barrier.", "method": {"slab": "The slab was cut from the crystal at rev-vdW-DF2's lattice (a = 4.891 Å), and is 6.7 Å thick, with its lowest 44% of atoms held and Si outermost. In rev-vdW-DF2 it had the lowest surface energy of 15 endings of 5 low-index faces that aren't polar, each in its smallest cell, at chemical potentials midway between those of the film's equilibria with its two neighbouring solids.", "dft": "Plane-wave PAW DFT in our DFT code. Each adsorbed fragment and each step was calculated alone on a slab about 11 to 14 Å wide. Learned potentials proposed poses and paths, and rev-vdW-DF2 gave the structures and the adsorbates' harmonic vibrations. r²SCAN+rVV10, optB88-vdW and RPBE are single points on those. optB88-vdW is close kin to rev-vdW-DF2, so their agreement shows little. RPBE has no dispersion, and can leave a molecule unbound on those structures, which acts as a false barrier to its landing, so its kinetics means little for bulky precursors.", "network": "The steps were listed by rule: the loss of each ligand, the scissions of small fragments, chosen transfers of H and of ligands, and the ways to volatile products. A step outside that list may be faster. A metal complex or silane that any of our cycles doses is taken only in the pose in which it lands, even where a step makes it on the face. Some have a form that is lower by 0.2 to about 2 eV, so such a step can be far too slow.", "rates": "Harmonic transition-state theory, on the adsorbates' own modes less a saddle's lowest, with those under 50 cm⁻¹ raised to that, and ideal gases with their full entropy. There's no tunnelling, and equivalent paths count once. Diffusion and a molecule's landing in its adsorbed state are assumed to have no barrier. An atom joins or leaves a solid, with no barrier, as a bare adatom. On a flat face a lone one usually lies well above the solid, so the last ligand may leave more easily at a real step or island. A metal atom can also do so with one of the face's O, as at a kink, and in a further run with one halogen. Either can give etching, which may or may not be real. Where DFT's layers of a compound film's own elements, or of Al or Zn, gather into islands, atoms also pass straight between those and the solids, which can speed etching as well as growth, though a step's values are a lone adatom's. Other atoms first have to leave theirs.", "simulation": "Our own mean-field rate equations, with 15 sites a nm² and nothing fitted to measurements, ran from the clean face for up to 100 cycles. Residues can go on building up for thousands, so even a growth that isn't marked as still changing may later fall, or stop. By-products never return, one with a metal, Si or B but no C or H leaves no faster than its vapour pressure in that functional allows (where it isn't also a reactant, and the calculated solids and 100 Pa of O2 can make it up; RPBE's is often many powers of ten above the others', and can give false etching), and the face keeps its structure. In a cycle, residues stay on top and block the face, and a solid that their chemical potentials favour is only noted. The precursor was also run by itself, on the steps that all its cycles on this face share, and once more with its metal's carbides, nitrides, oxides and phosphides free to grow and one atomic layer of the film within reach. Any carbon of its own can also become graphite, with no barrier, in a third such run, and in no other. In those three its own O, and its N except on a nitride, are crowded as its other fragments are. No other solid has a surface of its own, so the model can miss the growth of an oxide that ends a real window. The cycles ended sooner only where they repeated exactly, or were very slow to integrate. Any others are marked as still changing if their deposit varied by over 5% plus 0.005 atoms a nm² in the last 30, unless they swing. A swing's mean can depend on the time steps. The metal and each calculated compound of the film's two elements can grow, with no barrier to nucleation or to mixing, though a bare metal atom reaches a compound only through its pure solid, and one atomic layer of the earlier film can react in each cycle, or in the whole of a reactant's run by itself. Many windows rest on that depth. Si or B that nothing takes up stays adsorbed, so its dose limits itself by assumption. Bare foreign adatoms that are under 1e-20 a site name no solid, unless the face also holds islands of them, or bare carbon chains.", "crowding": "A fragment's binding weakens as in DFT's layers of it, or of one with the same two or more atoms other than H, and steeply beyond the densest, which a small cell can make too sharp for a large ligand. Any other, and NH3, is raised by the layer's spreading pressure times its van der Waals footprint, and if it's volatile by at most its binding. Any attraction in DFT's layers is left out, unless single atoms gather into islands. A gas with a calculated vapour pressure counts as volatile above 1e-4 Pa, a sharp switch that can itself start or stop the growth. Only this cycle's own layers lend their curves, so another cycle on this face may crowd the same fragment differently. A molecule that may lie on top of the layer takes almost no room, so one that evaporates slowly can pile up past a layer. A metal complex's saddle is raised as its reactants are, and any other by the mean of its two sides. There are no hydrogen bonds between unlike species, so NH3 and H2O are hindered too much. In 5678 of our rev-vdW-DF2 calculations of a fragment or a saddle in a layer of another, made after this rule was chosen, the mean rise was 0.52 eV, and 0.80 eV by this rule, whose mean error was 0.50 eV (77% of the rises' mean size). 40% of those layers were of O, CO, Cl or F, and 75% on pure metals. A full layer can jam, since a step's products need their whole size in it, which can give a false lack of growth. Growth can be very sensitive to those sizes: making one residue 7% smaller cut one cycle's a hundredfold, and giving fragments that differ only in H their own sizes, in place of one, moved some onsets by over 200 K, in several functionals alike. The model also assumes that H crowds only H, that bare metal atoms crowd only each other, that a co-reactant's own O, N, halogen, Si, B, Al or Zn species crowd only each other (but for O beside a halide or oxide precursor), and that all the rest crowd each other. In DFT's layers those groups do crowd each other. The assumption stands in for a real layer's defects and for reactions on top of it, so the groups' amounts can add up to more than a real face holds. One further run has a single group."}, "checks_against_measurements": ["This model missed our pass mark against published processes (70% of each outcome right, and temperatures within 50 K, better than guessing their median and 75% in order). So did an earlier version, whose cases guided its changes. It ran at its own doses, on flat faces, and is fitted to no case, but wasn't built blind to any. Growth counted, self-limited or not, at any temperature that the paper tried, unless one foreign solid stayed favoured. The figures are rev-vdW-DF2's. Its new cases are too few for a pass. Of 6 processes that grew the metal, it grew it in 3, but all of those are just old cases with one more dose. In 6 that grew an oxide or a nitride, it grew no metal, but nothing else either. For 7 precursors, its temperatures of decomposition were a mean 219 K from the published ones (42% of the absolute temperature; +162 K with its sign), or 120 K (23%; +40 K) if their carbon can become graphite, against 85 K for guessing their median. Many of the published ones are only upper bounds, and one is disputed. On the old cases, which are no test of the changes, it grew the metal in 19 of the 24 that did (RPBE in 4, and rev-vdW-DF2 in 2 if every adsorbate crowds every other), and wrongly in 3 of the 11 that didn't. It was off by 78 K (16%; +58 K) in 18 lowest reported temperatures of growth, against 47 K for guessing, and by 267 K (50%; +255 K) in 8 of decomposition, or 126 K (24%; +37 K) with graphite, against 86 K. Temperatures outside 50 to 650 °C count as those ends, and without graphite 9 of the 15 precursors didn't decompose below 650 °C. Most of the processes that grew the metal burn the ligands of Ru, Rh or Ir, and none confirms the model's growth from a chloride, or of a silicide or an aluminide.", "Against the tabulated enthalpies of 26 whole reactions of 12 precursors (halides, carbonyls and RuO₄), for each molecule of precursor, the mean absolute error was 1.57 eV (47% of the mean size) in rev-vdW-DF2, 1.59 (47%) in r²SCAN+rVV10, 1.94 (57%) in optB88-vdW and 1.76 (52%) in RPBE. Every one was too far uphill in every method, so the methods' spread doesn't show this error. VASP repeated three of them in all but RPBE, and was a further 0.05 to 0.36 eV uphill (2% to 13% of the error). In rev-vdW-DF2, 93 differences between them of over 0.3 eV (5.1 on average) were 15% off, and 95% had the right sign. So rev-vdW-DF2 missed our pass mark (0.5 eV and 15%). For 3 that burn two precursors' ligands, the mean absolute error was 5.53 eV (8.9% of the mean size) in rev-vdW-DF2, 4.46 (7.1%) in r²SCAN+rVV10, 5.67 (9.1%) in optB88-vdW and 4.88 (7.8%) in RPBE. So rev-vdW-DF2 missed our pass mark (the same).", "Against 15 barriers of small molecules on Ru, Rh, Ir and NiAl, derived from measurements (three are those of functionals that match molecular beams, one of them RPBE), the mean absolute error was 0.41 eV (46% of the mean size) in rev-vdW-DF2, 0.50 (55%) in r²SCAN+rVV10, 0.35 (39%) in optB88-vdW and 0.16 (18%) in RPBE. On average rev-vdW-DF2 put the 7 from the gas 0.56 eV (77%) too low, the 5 splittings on the surface 0.29 eV (31%) too low and the 3 recombinations 0.28 eV (22%) too high. In rev-vdW-DF2, 29 differences between them of over 0.2 eV (0.87 on average) were 58% off, and 86% had the right sign. So rev-vdW-DF2 missed our pass mark (0.2 eV and 25%, with differences under 50% off and 85% right in sign). RPBE met it. Trends between faces are barely tested. No measured case had a halogen, a precursor or a large ligand, or was on Mo or a silicide.", "Against 9 binding energies of H, O and small molecules on Ru, Rh and Ir, derived from measurements, the mean absolute error was 0.33 eV (29% of the mean size) in rev-vdW-DF2, 0.49 (43%) in r²SCAN+rVV10, 0.33 (29%) in optB88-vdW and 0.29 (25%) in RPBE. In rev-vdW-DF2, all of them were too strong. RPBE's error is mostly that of NH₃ and two alkanes, which it binds too weakly or not at all. In rev-vdW-DF2, 7 differences between them of over 0.2 eV (0.61 on average) were 25% off, and 100% had the right sign. So rev-vdW-DF2 missed our pass mark (0.2 eV and 25%, with differences under 50% off and 85% right in sign). Trends between faces are barely tested. No measured case had a halogen, a precursor or a large ligand, or was on Mo or a compound."], "this_network": {"fragments": 27, "steps": {"with a saddle": 32, "with no saddle on their lowest proposed path": 2, "with an estimated top": 1, "dropped, since a fragment of theirs falls apart by itself": 1}, "layers": 7}, "how_steps_are_given": "Each functional's list is the reaction energy and the barrier (electronic, in eV), and log10 of the rate constant per second at 200, 300 and 400 °C. All are for the bare face, and count from reactants that lie apart, so crowding changes them. A rate is the constant times each reactant's coverage, and a landing's is for one site at its dose's pressure. The bonds and the prefactor are rev-vdW-DF2's, and the prefactor goes with the electronic barrier at 300 °C. The lists of fastest steps rank only scissions, chosen transfers and desorption, and not additions or most other reverse steps, which may be faster.", "cycle": {"simulation": "rev-vdW-DF2's at 250 °C", "outcome": "self-limited growth, off the film's composition; a dose converts or removes nearly all of the main solid within reach, so the amounts may depend on that assumed depth", "its last cycle's balance for each Mo atom, to two figures, without traces but with side reactions, which an endless supply of gas can make huge": "4.8 MoF5(g) + 4.7 SiH4(g) → MoSi2(s) + 3.8 MoF4(g) + 1.5 SiF4(g) + 0.47 SiHF3(g) + 0.73 SiF2(g) + 9.1 H2(g)", "doubt": "For its gases to leave at 250 °C, the model's crowding has to weaken their binding: MoF4's by at least 1.3 eV. On a real face they may stay, or react in another way.", "route": "One closed route along that cycle's net flows, for one unit of MoSi2. Others run beside it, so its net reaction needn't be the balance.", "net": {"reaction": "MoF5(g) + 13/4 SiH4(g) → MoSi2(s) + 5/4 SiF4(g) + 13/2 H2(g)", "electronic energy, and free energy at 200, 300 and 400 °C with each gas at 1 bar, in eV": {"rev-vdW-DF2": [-7.63, -9.14, -9.42, -9.72], "r²SCAN+rVV10": [-7.91, -9.42, -9.7, -10.0], "optB88-vdW": [-7.04, -8.55, -8.83, -9.13], "RPBE": [-6.52, -8.03, -8.31, -8.6]}, "agreement": "The functionals agree on the sign at 300 °C, where they differ by up to 1.39 eV, or 15% of its mean size.", "by_other_methods": {"about": "Enthalpy at 298 K, partly from measurement. The gases and the solid's free atoms are in each method, in Gaussians, with rev-vdW-DF2's vibrations. The atoms condense by their elements' measured enthalpies of sublimation (CRC Handbook, 2000), and a compound forms from its elements in rev-vdW-DF2. It has no spin–orbit coupling, whose lowering of a heavy atom would put deposition further downhill. No rate or simulation uses it. Against the tabulated enthalpies of 12 reductions of gaseous halides and oxides by H₂, the mean absolute error was 0.46 eV (20% of the mean size) in ωB97M-V, 0.55 (23%) in ωB97M(2) and 0.35 (15%) in CCSD(T). So ωB97M-V missed our pass mark (0.5 eV and 15%). On the 26 reactions by which the slabs' methods were checked, the mean absolute error was 0.72 eV (21% of the mean size) in ωB97M-V, 0.85 (25%) in ωB97M(2) and 0.32 (9.4%) in CCSD(T). On the 3 that burn ligands, the mean absolute error was 1.68 eV (2.7% of the mean size) in ωB97M-V, 1.68 (2.7%) in ωB97M(2) and 0.32 (2.1%) in CCSD(T) (on the 1 that gave a value). No scored case had Rh or Ir.", "enthalpy_at_25_°C_eV": {"CCSD(T)": -9.96, "ωB97M-V": -9.06, "ωB97M(2)": -8.89}}}, "doses": [{"dose": "MoF5", "sum": "MoF5(g) + 5/4 Si* → Mo(s) + 5/4 SiF4(g)", "steps": [{"step": "MoF5(g) → MoF5*", "rev-vdW-DF2": [-2.89, 0.0, 3.8, 3.7, 3.7], "r²SCAN+rVV10": [-3.13, 0.0, 3.6, 3.7, 3.7], "optB88-vdW": [-2.91, 0.0, 3.8, 3.7, 3.7], "RPBE": [-1.48, 0.0, 3.8, 3.7, 3.7]}, {"step": "MoF5* → MoF4* + F*", "note": "In DFT further bonds parted beyond its top.", "rev-vdW-DF2": [-0.73, 0.21, 11.0, 11.4, 11.7], "r²SCAN+rVV10": [-0.6, 0.23, 10.7, 11.2, 11.5], "optB88-vdW": [-0.73, 0.21, 10.9, 11.3, 11.6], "RPBE": [-0.98, 0.12, 12.0, 12.2, 12.3], "bonds_at_the_saddle": "Mo–F 2.96 Å", "log10_prefactor": 13.2}, {"step": "MoF4* → MoF3* + F*", "rev-vdW-DF2": [-0.45, 0.13, 11.2, 11.4, 11.6], "r²SCAN+rVV10": [-0.43, 0.14, 11.1, 11.3, 11.5], "optB88-vdW": [-0.45, 0.13, 11.2, 11.4, 11.6], "RPBE": [-0.55, 0.16, 10.8, 11.1, 11.3], "bonds_at_the_saddle": "Mo–F 3.04 Å", "log10_prefactor": 12.6}, {"step": "MoF3* → MoF2* + F*", "note": "In DFT further bonds parted beyond its top.", "rev-vdW-DF2": [-0.08, 0.08, 12.7, 12.9, 13.0], "r²SCAN+rVV10": [0.05, 0.09, 12.6, 12.8, 12.9], "optB88-vdW": [-0.08, 0.1, 12.5, 12.7, 12.8], "RPBE": [-0.26, 0.0, 13.0, 13.1, 13.1], "bonds_at_the_saddle": "Mo–F 2.54 Å", "log10_prefactor": 13.6}, {"step": "MoF2* → MoF* + F*", "rev-vdW-DF2": [-0.5, 0.07, 11.7, 11.8, 11.9], "r²SCAN+rVV10": [-0.52, 0.09, 11.5, 11.6, 11.7], "optB88-vdW": [-0.49, 0.08, 11.6, 11.8, 11.9], "RPBE": [-0.54, 0.09, 11.5, 11.6, 11.8], "bonds_at_the_saddle": "Mo–F 1.99 Å", "log10_prefactor": 12.4}, {"step": "MoF* → Mo* + F*", "rev-vdW-DF2": [0.46, 1.07, 0.5, 2.5, 3.9], "r²SCAN+rVV10": [0.5, 1.11, 0.0, 2.1, 3.6], "optB88-vdW": [0.44, 1.01, 1.1, 3.0, 4.3], "RPBE": [0.49, 1.1, 0.2, 2.3, 3.7], "bonds_at_the_saddle": "Mo–F 4.24 Å", "log10_prefactor": 11.9}, {"step": "Si* + F* → SiF*", "times": "5/4", "rev-vdW-DF2": [0.08, 0.58, 6.3, 7.4, 8.2], "r²SCAN+rVV10": [0.03, 0.66, 5.4, 6.7, 7.5], "optB88-vdW": [0.04, 0.57, 6.4, 7.5, 8.2], "RPBE": [0.02, 0.62, 5.8, 7.0, 7.8], "bonds_at_the_saddle": "F–Si 1.85 Å", "log10_prefactor": 12.5}, {"step": "SiF* + F* → SiF2*", "times": "5/4", "rev-vdW-DF2": [-0.15, 0.45, 7.6, 8.4, 9.0], "r²SCAN+rVV10": [-0.18, 0.47, 7.3, 8.2, 8.8], "optB88-vdW": [-0.2, 0.46, 7.5, 8.3, 8.9], "RPBE": [-0.13, 0.52, 6.8, 7.8, 8.4], "bonds_at_the_saddle": "F–Si 1.85 Å", "log10_prefactor": 12.3}, {"step": "SiF2* + F* → SiF3*", "times": "5/4", "rev-vdW-DF2": [-0.35, 0.08, 11.5, 11.7, 11.8], "r²SCAN+rVV10": [-0.41, 0.11, 11.2, 11.4, 11.6], "optB88-vdW": [-0.4, 0.08, 11.5, 11.6, 11.7], "RPBE": [-0.32, 0.17, 10.6, 10.9, 11.1], "bonds_at_the_saddle": "Si–F 2.72 Å", "log10_prefactor": 12.4}, {"step": "SiF3* + F* → SiF4*", "times": "5/4", "rev-vdW-DF2": [0.43, 1.08, 0.5, 2.5, 3.9], "r²SCAN+rVV10": [0.26, 1.06, 0.8, 2.7, 4.1], "optB88-vdW": [0.44, 1.1, 0.4, 2.4, 3.8], "RPBE": [0.26, 1.31, -1.9, 0.5, 2.2], "bonds_at_the_saddle": "Si–F 2.03 Å", "log10_prefactor": 12.0}, {"step": "SiF4* → SiF4(g)", "times": "5/4", "rev-vdW-DF2": [0.21, 0.21, 13.0, 13.1, 13.1], "r²SCAN+rVV10": [0.28, 0.28, 12.4, 12.7, 12.9], "optB88-vdW": [0.29, 0.29, 12.2, 12.6, 12.8], "RPBE": [-0.1, 0.0, 13.0, 13.1, 13.1], "log10_prefactor": 15.0}, {"step": "Mo* → Mo(s)", "reaction_energy_eV": {"rev-vdW-DF2": -1.19, "r²SCAN+rVV10": -1.27, "optB88-vdW": -1.19, "RPBE": -1.09}}]}, {"dose": "SiH4", "sum": "Mo(s) + 13/4 SiH4(g) → MoSi2(s) + 13/2 H2(g) + 5/4 Si*", "steps": [{"step": "SiH4(g) → SiH4*", "times": "13/4", "rev-vdW-DF2": [-1.39, 0.0, 5.2, 5.1, 5.1], "r²SCAN+rVV10": [-1.52, 0.0, 5.2, 5.1, 5.1], "optB88-vdW": [-1.25, 0.0, 5.2, 5.1, 5.1], "RPBE": [-0.84, 0.0, 5.2, 5.1, 5.1]}, {"step": "SiH4* → SiH3* + H*", "times": "13/4", "rev-vdW-DF2": [0.13, 0.2, 11.7, 12.0, 12.2], "r²SCAN+rVV10": [0.06, 0.23, 11.3, 11.7, 12.0], "optB88-vdW": [0.25, 0.25, 10.9, 11.4, 11.7], "RPBE": [0.23, 0.23, 11.1, 11.5, 11.9], "bonds_at_the_saddle": "Si–H 2.41 Å", "log10_prefactor": 13.8}, {"step": "SiH3* → SiH2* + H*", "times": "13/4", "rev-vdW-DF2": [0.09, 0.1, 11.9, 12.1, 12.3], "r²SCAN+rVV10": [0.13, 0.13, 11.4, 11.7, 12.0], "optB88-vdW": [0.1, 0.1, 11.8, 12.0, 12.2], "RPBE": [0.14, 0.14, 11.3, 11.6, 11.9], "bonds_at_the_saddle": "Si–H 2.32 Å", "log10_prefactor": 13.0}, {"step": "SiH2* → SiH* + H*", "times": "13/4", "rev-vdW-DF2": [0.23, 0.23, 10.7, 11.2, 11.5], "r²SCAN+rVV10": [0.19, 0.19, 11.1, 11.5, 11.8], "optB88-vdW": [0.29, 0.29, 10.1, 10.6, 11.1], "RPBE": [0.28, 0.28, 10.1, 10.7, 11.1], "bonds_at_the_saddle": "Si–H 2.43 Å", "log10_prefactor": 13.2}, {"step": "SiH* → Si* + H*", "times": "13/4", "rev-vdW-DF2": [0.02, 0.29, 10.3, 10.8, 11.1], "r²SCAN+rVV10": [0.04, 0.39, 9.2, 9.9, 10.3], "optB88-vdW": [0.14, 0.35, 9.6, 10.2, 10.6], "RPBE": [0.16, 0.37, 9.5, 10.1, 10.5], "bonds_at_the_saddle": "Si–H 1.86 Å", "log10_prefactor": 13.3}, {"step": "3 Mo(s) + Si* → Mo3Si(s)", "times": "1/3", "reaction_energy_eV": {"rev-vdW-DF2": -0.87, "r²SCAN+rVV10": -1.03, "optB88-vdW": -0.8, "RPBE": -0.95}}, {"step": "5/4 Mo3Si(s) + Si* → 3/4 Mo5Si3(s)", "times": "4/15", "reaction_energy_eV": {"rev-vdW-DF2": -0.36, "r²SCAN+rVV10": -0.43, "optB88-vdW": -0.37, "RPBE": -0.46}}, {"step": "1/7 Mo5Si3(s) + Si* → 5/7 MoSi2(s)", "times": "7/5", "reaction_energy_eV": {"rev-vdW-DF2": -0.2, "r²SCAN+rVV10": -0.25, "optB88-vdW": -0.17, "RPBE": -0.26}}, {"step": "2 H* → H2*", "times": "13/2", "rev-vdW-DF2": [-0.2, 0.04, 13.0, 13.1, 13.1], "r²SCAN+rVV10": [-0.16, 0.1, 13.0, 13.1, 13.1], "optB88-vdW": [-0.27, 0.0, 13.0, 13.1, 13.1], "RPBE": [-0.3, 0.0, 13.0, 13.1, 13.1], "bonds_at_the_saddle": "H–H 1.39 Å", "log10_prefactor": 13.4}, {"step": "H2* → H2(g)", "times": "13/2", "rev-vdW-DF2": [0.38, 0.38, 11.6, 12.2, 12.5], "r²SCAN+rVV10": [0.45, 0.45, 10.9, 11.5, 12.0], "optB88-vdW": [0.32, 0.32, 12.2, 12.6, 12.9], "RPBE": [0.16, 0.16, 13.0, 13.1, 13.1], "log10_prefactor": 15.5}]}]}, "competing_reactions": {"fastest_steps_of_each_reactant_and_ligand": {"MoF5*": [{"step": "MoF5* → MoF4* + F*", "values": "as above"}, {"step": "MoF5* + SiH3* → MoF4* + SiH3F*", "rev-vdW-DF2": [-1.02, 0.5, 7.3, 8.2, 8.9], "r²SCAN+rVV10": [-0.91, 0.54, 6.8, 7.9, 8.6], "optB88-vdW": [-1.05, 0.49, 7.3, 8.3, 8.9], "RPBE": [-1.26, 0.54, 6.8, 7.9, 8.6], "bonds_at_the_saddle": "Mo–F 2.70 Å, F–Si 2.06 Å", "log10_prefactor": 12.6}, {"step": "MoF5* + Si* → MoF4* + SiF*", "note": "Its top isn't a converged saddle, but is held where a learned potential's was.", "rev-vdW-DF2": [-0.64, 0.84, 3.8, 5.4, 6.5], "r²SCAN+rVV10": [-0.57, 1.01, 2.0, 3.9, 5.2], "optB88-vdW": [-0.69, 0.69, 5.4, 6.7, 7.6], "RPBE": [-0.96, 0.84, 3.8, 5.4, 6.5], "log10_prefactor": 12.8}, {"step": "MoF5* → MoF5(g)", "rev-vdW-DF2": [2.89, 2.89, -10.7, -5.5, -1.9], "r²SCAN+rVV10": [3.13, 3.13, -13.2, -7.6, -3.7], "optB88-vdW": [2.91, 2.91, -11.0, -5.7, -2.1], "RPBE": [1.48, 1.48, 4.3, 6.9, 8.6], "log10_prefactor": 19.9}], "SiH4*": [{"step": "SiH4* → SiH3* + H*", "values": "as above"}, {"step": "SiH4* → SiH4(g)", "rev-vdW-DF2": [1.39, 1.39, 2.0, 4.5, 6.2], "r²SCAN+rVV10": [1.52, 1.52, 0.7, 3.4, 5.3], "optB88-vdW": [1.25, 1.25, 3.5, 5.7, 7.3], "RPBE": [0.84, 0.84, 8.0, 9.4, 10.4], "log10_prefactor": 16.8}, {"step": "SiH4* + F* → SiH3* + HF*", "rev-vdW-DF2": [1.17, 1.66, -3.7, -0.7, 1.4], "r²SCAN+rVV10": [1.15, 1.83, -5.5, -2.2, 0.1], "optB88-vdW": [1.3, 1.72, -4.4, -1.3, 0.9], "RPBE": [1.16, 1.66, -3.6, -0.7, 1.4], "bonds_at_the_saddle": "Si–H 2.21 Å, H–F 1.13 Å", "log10_prefactor": 13.9}]}, "the_precursor_alone": {"about": "One dose and purge of the precursor on the clean face at 400 °C, in rev-vdW-DF2's simulation.", "gases_given_off_less_taken_up_per_nm2": {"MoF5(g)": -12, "MoF4(g)": 6.9, "SiF4(g)": 3.8, "MoF6(g)": 0.14}, "left_on_each_nm2": {"F*": 18}, "one_of_its_routes": "MoF5(g) → MoF4(g) + F*", "steps": [{"step": "MoF5(g) → MoF5*", "values": "as above"}, {"step": "MoF5* → MoF4* + F*", "values": "as above"}, {"step": "MoF4* → MoF4(g)", "rev-vdW-DF2": [3.41, 3.41, -16.4, -10.3, -6.0], "r²SCAN+rVV10": [3.32, 3.32, -15.5, -9.5, -5.3], "optB88-vdW": [3.36, 3.36, -15.9, -9.9, -5.6], "RPBE": [2.08, 2.08, -2.3, 1.4, 4.0], "log10_prefactor": 19.7}]}, "by_thermodynamics": {"about": "Each reactant's most favourable overall reaction by itself or with the film, whatever its rate, among the calculated solids and this network's gases, by rev-vdW-DF2's free energy at 300 °C.", "MoF5": {"reaction": "5/4 Mo3Si(s) + MoF5(g) → 19/4 Mo(s) + 5/4 SiF4(g)", "electronic energy, and free energy at 200, 300 and 400 °C with each gas at 1 bar, in eV": {"rev-vdW-DF2": [-4.02, -3.92, -3.9, -3.89], "r²SCAN+rVV10": [-4.13, -4.03, -4.02, -4.0], "optB88-vdW": [-4.18, -4.08, -4.06, -4.05], "RPBE": [-3.56, -3.46, -3.45, -3.43]}, "agreement": "The functionals agree on the sign at 300 °C, where they differ by up to 0.61 eV, or 16% of its mean size."}, "SiH4": {"reaction": "5/4 Mo3Si(s) + SiH4(g) → 3/4 Mo5Si3(s) + 2 H2(g)", "electronic energy, and free energy at 200, 300 and 400 °C with each gas at 1 bar, in eV": {"rev-vdW-DF2": [-0.94, -1.47, -1.57, -1.67], "r²SCAN+rVV10": [-0.94, -1.47, -1.57, -1.67], "optB88-vdW": [-0.76, -1.29, -1.38, -1.49], "RPBE": [-0.76, -1.28, -1.38, -1.49]}, "agreement": "The functionals agree on the sign at 300 °C, where they differ by up to 0.19 eV, or 13% of its mean size."}}, "decomposition_in_the_gas": {"method": "Single points in Gaussian bases in our DFT code, on PBE0-D3(BJ) structures, for the single steps that a search with the learned potential OrbMol-v2 found likeliest. Saddles have transition-state theory's rates, and bonds that break without one a ceiling, from rejoining at every collision. The rates are for 10 Pa of the vapour in 100 Pa of N2, and are forward ones alone, so less is lost where the products rejoin. Surfaces, chains and routes of several steps aren't counted, and can be far faster. Against 5 measured rates of silanes' and aluminium alkyls' eliminations at high pressure, the rates were off by a mean factor of 18.1 in ωB97M-V, 19.8 in PBE0-D3(BJ) and 86.0 in r²SCAN-D4. As free-energy barriers, in ωB97M-V, 8 differences between them of over 0.2 eV (0.68 on average) were 29% off, and 100% had the right sign. So ωB97M-V missed our pass mark (tenfold, with differences under 50% off and 85% right in sign). No transition metal's rate was checked, nor the slowing at low pressure. These rates aren't in the simulation.", "MoF5": {"fastest_at_400_°C": "MoF5 → MoF4 + F", "log10 of a ceiling on the calculated channels' forward rate per second at 200, 300 and 400 °C": {"ωB97M-V": [-25.5, -18.1, -12.9], "PBE0-D3(BJ)": [-25.1, -17.8, -12.7], "r²SCAN-D4": [-29.7, -21.5, -15.8], "ωB97M(2)": [-26.7, -18.9, -13.6], "CCSD(T)": [-25.3, -17.9, -12.8]}, "notes_on_the_results": {"doubts": ["The splitting of Mo2F10 or Mo3F15 isn't counted as decomposition. In ωB97M-V, 0.483% of the formula units in 10 Pa are single MoF5 at 100 °C, and 100% at 400 °C. The total lacks their reactions with each other, and the oligomers' own channels."]}}, "SiH4": {"fastest_at_400_°C": "SiH4 → SiH2 + H2", "doubts": ["This molecule is one of the check's. At 837 °C and high pressure, ωB97M-V's rate for single molecules is 7.4 times too slow."], "log10 of the calculated channels' forward rate per second at 200, 300 and 400 °C": {"ωB97M-V": [-13.9, -9.4, -6.3], "PBE0-D3(BJ)": [-14.8, -10.2, -6.9], "r²SCAN-D4": [-15.2, -10.5, -7.2], "ωB97M(2)": [-14.9, -10.2, -7.0], "CCSD(T)": [-14.4, -9.8, -6.7]}}}}, "simulated_growth": {"about": "Simulated every 25 °C. Growth is the metal's atoms a nm² in the last cycle, and counts from 0.15. It's unlimited, as in chemical vapour deposition, if it's over 30 or if a dose of the precursor by itself still deposits over a quarter as much after 200 to 1,900 s of it, on the shared steps, which lack any traps or routes that this cycle's add. That deposit may then still be changing, by tenfold or more. What one reactant deposits otherwise is named at about that share, and etching is a net loss of the metal. Such rates assume an endless supply of gas. Self-limited growth needn't be saturated, since the cycle may clear the residues that stop a reactant by itself. A window is where growth is self-limited, the metal's share of the deposit is within 9 at.% of the film's, the precursor doesn't go on depositing with its residues, and no foreign solid is named. One is named only if it's favoured at the end of every dose (in unlimited growth, of the precursor's), among the elements and the incomplete set of compounds, nearly all binary, that were calculated. The face also has to hold over one atom a nm² of each of its foreign elements, even if only in whole ligands, so a solid may be favoured within a window too. Of several, the one that gains most for each of its atoms is named, though another may be more stable. All four functionals put every checked deposition from a halide, a carbonyl or RuO4 too far uphill, by about half of its enthalpy's mean size, so a lack of growth, or etching, may be false even where they agree.", "doubt": "MoF4 leaves as fast as its vapour pressure in the model allows at 100 °C in rev-vdW-DF2; 200 to 250 °C in r²SCAN+rVV10; 150 to 200 °C in optB88-vdW. That rate is an upper bound, and the pressure can be several powers of ten off, so any etching, onset or end of growth there is unsure. In rev-vdW-DF2 at 175 to 400 °C a dose converts or removes nearly all of the main solid in the one layer within reach, so with a deeper reach it might go on. Near or below the simulated amounts of F*, DFT's layers rebuild the face or react, so their saturation is unsure, and a real face may go on reacting.", "rev-vdW-DF2": {"outcomes": {"50 to 75 °C": "no growth of Mo3Si", "100 to 150 °C": "self-limited growth, off the film's composition", "175 to 650 °C": "self-limited growth, off the film's composition; a dose converts or removes nearly all of the main solid within reach, so the amounts may depend on that assumed depth"}, "°C": [100, 150, 200, 250, 300, 350, 400], "Mo in a cycle": [0.33, 6.7, 8.7, 13, 16, 19, 20], "Si in a cycle": [0.66, 13, 17, 25, 32, 37, 41], "Mo from the precursor alone": [0, 0, 0, 0, 0, 0, 0], "at_75_°C_where_the_cycles_give_no_growth": {"left_on_each_nm2": {"Si*": 18, "MoF*": 5.3}, "most_limiting_step": "MoF* → Mo* + F*, in the dose and purge of SiH4. Its barrier on the bare face is 1.07 eV. Made ten times faster both ways, it raises the growth a few cycles later from 0.031 to 0.3, the most of 16 tried that pile up no residue. Over the last 20 of 200 more cycles the mean growth is 0.3 with that haste, and 0.031 without. It makes a bare adatom, which real growth may not need."}}, "r²SCAN+rVV10": {"outcomes": {"50 to 100 °C": "no growth of Mo3Si", "125 to 175 °C": "self-limited growth, off the film's composition", "200 to 650 °C": "self-limited growth, off the film's composition; a dose converts or removes nearly all of the main solid within reach, so the amounts may depend on that assumed depth"}, "°C": [100, 150, 200, 250, 300, 350, 400], "Mo in a cycle": [0.083, 3.5, 17, 20, 15, 13, 14], "Si in a cycle": [0.17, 7.1, 34, 41, 31, 26, 27], "Mo from the precursor alone": [0, 0.0075, 0, 0, 0, 0, 0], "at_100_°C_where_the_cycles_give_no_growth": {"left_on_each_nm2": {"Si*": 18, "MoF*": 5.3}, "most_limiting_step": "MoF* → Mo* + F*, in the dose and purge of SiH4. Its barrier on the bare face is 1.11 eV. Made ten times faster both ways, it raises the growth a few cycles later from 0.083 to 0.78, the most of 22 tried that pile up no residue. Over the last 20 of 200 more cycles the mean growth is 0.78 with that haste, and 0.083 without. It makes a bare adatom, which real growth may not need."}}, "optB88-vdW": {"outcomes": {"50 °C": "no growth of Mo3Si", "75 to 125 °C": "self-limited growth, off the film's composition", "150 to 650 °C": "self-limited growth, off the film's composition; a dose converts or removes nearly all of the main solid within reach, so the amounts may depend on that assumed depth"}, "°C": [100, 150, 200, 250, 300, 350, 400], "Mo in a cycle": [1.7, 13, 18, 15, 16, 18, 20], "Si in a cycle": [3.4, 26, 35, 30, 31, 37, 41], "Mo from the precursor alone": [0.022, 0.075, 0, 0, 0, 0, 0], "at_50_°C_where_the_cycles_give_no_growth": {"left_on_each_nm2": {"Si*": 16, "MoF*": 5.3, "SiF*": 0.1}, "most_limiting_step": "MoF* → Mo* + F*, in the dose and purge of SiH4. Its barrier on the bare face is 1.01 eV. Made ten times faster both ways, it raises the growth a few cycles later from 0.015 to 0.15, the most of 22 tried that pile up no residue. Over the last 20 of 200 more cycles the mean growth is 0.15 with that haste, and 0.015 without. It makes a bare adatom, which real growth may not need."}}, "RPBE": {"outcomes": {"50 to 100 °C": "no growth of Mo3Si", "125 °C": "self-limited growth, off the film's composition", "150 to 425 °C": "self-limited growth, off the film's composition; a dose converts or removes nearly all of the main solid within reach, so the amounts may depend on that assumed depth", "450 to 650 °C": "etching; a dose converts or removes nearly all of the main solid within reach, so the amounts may depend on that assumed depth"}, "°C": [100, 150, 200, 250, 300, 350, 400], "Mo in a cycle": [0.14, 0.49, 3.5, 6.3, 8.2, 9.7, 8.3], "Si in a cycle": [0.28, 0.98, 7.1, 12, 16, 19, 17], "Mo from the precursor alone": [0, 0, 0, 0, 0, "etches all within reach", "etches all within reach"], "at_100_°C_where_the_cycles_give_no_growth": {"left_on_each_nm2": {"Si*": 9.3, "MoF*": 5.2}, "most_limiting_step": "MoF* → Mo* + F*, in the dose and purge of SiH4. Its barrier on the bare face is 1.10 eV. Made ten times faster both ways, it raises the growth a few cycles later from 0.14 to 1.3, the most of 18 tried that pile up no residue. Over the last 20 of 200 more cycles the mean growth is 1.3 with that haste, and 0.14 without. It makes a bare adatom, which real growth may not need."}}, "rev-vdW-DF2, if every adsorbate crowds every other": {"50 to 75 °C": "no growth of Mo3Si", "100 to 175 °C": "self-limited growth, off the film's composition", "200 to 275 °C": "no growth of Mo3Si", "300 to 450 °C": "self-limited growth, off the film's composition; a dose converts or removes nearly all of the main solid within reach, so the amounts may depend on that assumed depth", "475 to 525 °C": "no growth of Mo3Si", "550 to 650 °C": "self-limited growth, off the film's composition; a dose converts or removes nearly all of the main solid within reach, so the amounts may depend on that assumed depth"}, "rev-vdW-DF2, if a metal atom can join or leave the film with one halogen, as at a kink": {"50 to 350 °C": "self-limited growth, off the film's composition; a dose converts or removes nearly all of the main solid within reach, so the amounts may depend on that assumed depth", "375 to 650 °C": "etching; a dose converts or removes nearly all of the main solid within reach, so the amounts may depend on that assumed depth"}}, "one_simulated_cycle": {"about": "Cycle 12 of rev-vdW-DF2's simulation at 250 °C, on each nm². Only the largest amounts are given.", "doses": [{"dose": "MoF5", "gases_given_off_less_taken_up": {"MoF5(g)": -61, "MoF4(g)": 48, "SiF4(g)": 18, "SiF2(g)": 9.2, "MoF6(g)": 0.38}, "left_after_its_purge": {"F*": 18}, "change_in_solids": {"Mo(s)": 18, "MoSi2(s)": -5.0}}, {"dose": "SiH4", "gases_given_off_less_taken_up": {"H2(g)": 120, "SiH4(g)": -59, "SiHF3(g)": 5.9, "SiF2(g)": 0.027, "SiF4(g)": 0.023}, "left_after_its_purge": {"Si*": 18}, "change_in_solids": {"MoSi2(s)": 18, "Mo(s)": -18}}]}, "simulated_window_up_to_400_°C": {"rev-vdW-DF2": "none", "r²SCAN+rVV10": "none", "optB88-vdW": "none", "RPBE": "none", "agreement": "No functional has one.", "rev-vdW-DF2, if every adsorbate crowds every other": "none", "rev-vdW-DF2, if a metal atom can join or leave the film with one halogen, as at a kink": "none", "self-limited growth, without the window's other conditions": {"rev-vdW-DF2": "100 to 400 °C", "r²SCAN+rVV10": "125 to 400 °C", "optB88-vdW": "75 to 400 °C", "RPBE": "125 to 400 °C"}}}